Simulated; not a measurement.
{"material": "ZnO with Li on 16.7% of the cation sites and Al on 16.7% of the cation sites, stress-free", "series": ["ZnO with 8 Li on cation sites and 8 X on cation sites, in a cell of 48 formula units, stress-free: the element X changes", "ZnO with n Li on cation sites and n Al on cation sites, in a cell of 48 formula units, stress-free: the number n changes"], "method": "Plane-wave PAW DFT in our DFT code, with static nuclei, in a neutral periodic cell of 48 formula units, Zn32Li8Al8O48. Structures were searched with the learned potential PET-MAD, which also proposed the steps, and relaxed on r²SCAN+rVV10's forces at the k-point (¼, ¼, ¼). Values in r²SCAN, PBEsol and LDA are each relaxed again in that functional, on its own lattice, and HSE06's are single points on the r²SCAN+rVV10 structures. Energies, gaps and charges are taken on four k-points that include Γ, after a search for lower electronic states, which also tries spin in the main method, and in the others if the gap is narrow. A gap is between the last filled and the first empty level there, a defect's included. The smooth cutoff is centred at 570 eV, or 510 eV in HSE06. The cell's size and c/a are free, and it keeps its hexagonal shape. The cations are in one fixed quasi-random arrangement. Coordinations are Hoppe's effective ones, with their weighted bond lengths. The dopants' and vacancies' sites aren't searched again in the reversed state, so it can differ in energy. Uniform reversal is a climbing elastic band on which the columns of atoms along c are held in step. The atoms are otherwise free. A barrier is its top over the starting state. That top wasn't tested for a second unstable direction, so a lower way may lie beside it. The polarisation is half the charge that a reversal moves along c, by Berry phases. Those phases, and the images' and the reversed state's energies, are at (¼, ¼, ¼). The steepest slope is the field along c at which the band's own path would run downhill throughout. Nothing is relaxed in a field, so it only estimates the intrinsic coercive field. Real films switch by nuclei and moving walls, at lower fields. The free path holds no atoms, and its barrier depends on the cell's size. It was searched with PET-MAD, on which its way between the saddles rests. The other methods have only the saddle that is highest in the main one.", "known_errors": ["The checks against measurements give mean differences, for r²SCAN+rVV10 unless another method is named. Our marks were set beforehand. A value's is in brackets, and changes between compositions or stresses have to be within 50% of their size, with 80% going the right way.", "The polarisation, against the remanent one of AlScN, AlBN, AlYN, AlGdN, GaScN and ZnMgO films: 7% off on 15 values (mark 10%); the changes are 37% off; 6 of 6 go the right way. This met our marks.", "The steepest slope of a uniform reversal's energy against its polarisation, in stress-free cells, against alloy films' coercive fields: 4.0 times as large on 9 values (mark 50%). This missed our marks. In clamped AlScN it's 6 times. Films switch by nuclei and moving walls.", "That slope's relative changes, against those of coercive fields: the changes are 39% off; 12 of 14 go the right way. This met our marks.", "Barriers have no measured values. Other dopants weren't checked, nor the effects of vacancies.", "VASP's r²SCAN+rVV10 differs by 1% on 6 barriers (of 228 meV per formula unit on average).", "In undoped crystals, on 24 barriers (of 409 meV per formula unit on average), the differences from the RPA are 3% for r²SCAN+rVV10, 4% for r²SCAN, 8% for PBEsol, 4% for LDA and 2% for HSE06.", "The free path is searched twice, the second time harder, and the lower sound one is kept. ", "Our DFT code warns that the Berry phases' mesh is coarse, but 2×2×4 k-points changed 7 polarisations by 0.2% at most.", "Another quasi-random arrangement of the dopants changed 12 uniform barriers by 4% on average, and 19 meV per formula unit at most."], "starting_state": {"r²SCAN+rVV10": {"a_A": 3.183, "c_A": 5.083, "c_over_a": 1.597, "mean_u": 0.3814, "least_and_most_buckling_of_a_column_A": [0.48, 0.75], "volume_per_cation_site_A3": 22.3, "by_element": {"Zn": {"coordination": 3.8, "bond_A": 1.956, "bader_charge_e": 1.28}, "Li": {"coordination": 3.7, "bond_A": 1.935, "bader_charge_e": 0.89}, "Al": {"coordination": 3.9, "bond_A": 1.782, "bader_charge_e": 2.56}, "O": {"coordination": 3.7, "bond_A": 1.908, "bader_charge_e": -1.43}}}, "gap_eV": {"r²SCAN+rVV10": 1.42, "HSE06": 2.64}}, "uniform_reversal": {"by the layered hexagonal structure": {"motion": "Each buckled layer flattens, and buckles the other way.", "barrier_meV_per_formula_unit": {"r²SCAN+rVV10": 70.3, "r²SCAN": 78.7, "PBEsol": 73.2, "LDA": 69.5, "HSE06": 84.4}, "polarisation_uC_per_cm2": {"r²SCAN+rVV10": 86.9, "r²SCAN": 86.4, "PBEsol": 86.9, "LDA": 89.4}, "steepest_slope_as_a_field_there_and_back_MV_per_cm": {"r²SCAN+rVV10": [14.1, 15.8], "r²SCAN": [15.9, 17.7], "PBEsol": [14.2, 16.3], "LDA": [13.7, 15.6]}, "reversed_state's_energy_meV_per_formula_unit": {"r²SCAN+rVV10": 3.7, "r²SCAN": 3.0, "PBEsol": 2.8, "LDA": 3.5}, "r²SCAN+rVV10": {"anions'_mean_travel_against_the_cations_A": 1.204, "effective_charge_of_an_anion_over_that_travel_e": -2.01, "images": {"charge_switched_uC_per_cm2": [0.0, 5.8, 14.3, 26.6, 43.2, 64.1, 90.1, 114.5, 133.7, 149.3, 160.6, 168.2, 173.8], "energy_meV_per_formula_unit": [0.0, 5.9, 22.3, 43.3, 60.4, 66.4, 67.6, 70.4, 65.7, 48.7, 26.2, 9.9, 3.7], "largest_force_left_eV_per_A": 0.03}}, "top": {"r²SCAN+rVV10": {"a_A": 3.357, "c_A": 4.402, "c_over_a": 1.311, "mean_u": 0.5355, "least_and_most_buckling_of_a_column_A": [-0.2, -0.12], "volume_per_cation_site_A3": 21.48, "by_element": {"Zn": {"coordination": 4.2, "bond_A": 1.997, "bader_charge_e": 1.3}, "Li": {"coordination": 3.8, "bond_A": 1.978, "bader_charge_e": 0.89}, "Al": {"coordination": 4.3, "bond_A": 1.833, "bader_charge_e": 2.58}, "O": {"coordination": 4.0, "bond_A": 1.95, "bader_charge_e": -1.45}}}, "gap_eV": {"r²SCAN+rVV10": 1.47, "HSE06": 2.68}}}}, "lowest_free_path_found": {"search": "PET-MAD relaxed 10 paths, towards 1 reversed state. The one that was kept, by its r²SCAN+rVV10 top, began as the route by the layered hexagonal structure, taken by single columns. It has 13 high summits in PET-MAD, of which r²SCAN+rVV10 refined 1.", "barrier_meV_per_formula_unit": {"r²SCAN+rVV10": 46.2, "r²SCAN": 42.9, "PBEsol": 41.6, "LDA": 46.1, "HSE06": 38.3}, "r²SCAN+rVV10": {"barrier_eV_per_cell": 2.22, "barrier_over_the_lowest_uniform_one": 0.66, "columns_at_the_top": {"under a fifth of the way": 8, "on their way": 1, "over four fifths of the way": 15}}, "top": {"r²SCAN+rVV10": {"a_A": 3.205, "c_A": 5.088, "c_over_a": 1.588, "mean_u": 0.5342, "least_and_most_buckling_of_a_column_A": [-0.76, 0.67], "volume_per_cation_site_A3": 22.63, "by_element": {"Zn": {"coordination": 3.8, "bond_A": 1.956, "bader_charge_e": 1.28}, "Li": {"coordination": 3.6, "bond_A": 1.927, "bader_charge_e": 0.89}, "Al": {"coordination": 3.9, "bond_A": 1.783, "bader_charge_e": 2.57}, "O": {"coordination": 3.6, "bond_A": 1.907, "bader_charge_e": -1.43}}}, "gap_eV": {"r²SCAN+rVV10": 1.45, "HSE06": 2.69}}}, "changes": {"from": "ZnO, stress-free", "the barrier to uniform reversal by the layered hexagonal structure, in meV per formula unit": {"r²SCAN+rVV10": -37.3, "r²SCAN": -40.1, "PBEsol": -48.5, "LDA": -54.9, "HSE06": -46.8, "methods_agree_on_the_sign": "yes"}, "the barrier on the lowest free path found, in meV per formula unit": {"r²SCAN+rVV10": -20.7, "r²SCAN": -19.0, "PBEsol": -18.2, "LDA": -21.1, "HSE06": -17.4, "methods_agree_on_the_sign": "yes"}, "the polarisation that reverses by the layered hexagonal structure, in μC/cm²": {"r²SCAN+rVV10": 1.5, "r²SCAN": 1.5, "PBEsol": 1.3, "LDA": 1.1, "methods_agree_on_the_sign": "yes"}}, "r²SCAN+rVV10_structure_at_the_top_by_the_layered_hexagonal_structure": {"cell_A": [[10.07, 0.0, 0.0], [0.0, 11.628, 0.0], [0.0, 0.0, 8.804]], "fractional_positions": {"Zn": "0.9988 0.9913 0.9610; 0.1748 0.2473 0.9681; 0.0065 0.1620 0.2127; 0.0026 0.9918 0.4625; 0.1726 0.2509 0.4549; 0.0071 0.1645 0.7102; 0.1661 0.4121 0.7176; 0.9978 0.6783 0.2069; 0.1723 0.9127 0.2087; 0.0126 0.5027 0.4439; 0.9891 0.6597 0.7176; 0.1770 0.9297 0.7161; 0.3363 0.1675 0.2239; 0.4924 0.4208 0.2193; 0.4925 0.2530 0.4858; 0.3333 0.4994 0.9336; 0.5051 0.7559 0.9522; 0.4973 0.9309 0.2115; 0.4960 0.7544 0.4711; 0.4924 0.9243 0.7113; 0.8345 0.2469 0.9606; 0.6617 0.1705 0.2078; 0.6651 0.0022 0.4711; 0.8363 0.2434 0.4580; 0.6629 0.1681 0.7158; 0.8378 0.4137 0.6961; 0.6649 0.4976 0.9449; 0.8247 0.9159 0.1919; 0.6623 0.4947 0.4742; 0.8326 0.7538 0.4682; 0.6622 0.6661 0.7029; 0.8272 0.9164 0.7304", "Li": "0.1771 0.4156 0.2075; 0.3483 0.0095 0.9637; 0.3328 0.0030 0.4631; 0.3311 0.1642 0.7008; 0.4984 0.4191 0.7043; 0.3428 0.6647 0.7157; 0.6603 0.9982 0.9548; 0.8163 0.7519 0.9533", "Al": "0.0056 0.4987 0.9789; 0.1695 0.7413 0.9321; 0.1696 0.7459 0.4920; 0.4961 0.2569 0.9414; 0.3302 0.6622 0.2174; 0.3312 0.5042 0.4820; 0.8338 0.4201 0.2152; 0.6629 0.6603 0.2173", "O": "0.9994 0.9909 0.2302; 0.1646 0.2561 0.2229; 0.0032 0.1641 0.4732; 0.1761 0.4264 0.4783; 0.0020 0.9979 0.7273; 0.1666 0.2509 0.7364; 0.0002 0.1617 0.9834; 0.1620 0.4276 0.9794; 0.9884 0.5022 0.2039; 0.1772 0.7384 0.2486; 0.0137 0.6687 0.4793; 0.1654 0.8953 0.4841; 0.9953 0.4959 0.7589; 0.1692 0.7382 0.7205; 0.0256 0.6558 0.9763; 0.1564 0.8857 0.9761; 0.3259 0.0015 0.2253; 0.5031 0.2594 0.2309; 0.3331 0.1679 0.4732; 0.4861 0.4289 0.4733; 0.3349 0.0063 0.7398; 0.5001 0.2597 0.7353; 0.3513 0.1830 0.9883; 0.4957 0.4134 0.9785; 0.3313 0.5133 0.2554; 0.4939 0.7198 0.2356; 0.3195 0.6623 0.4697; 0.4974 0.9156 0.4675; 0.3314 0.5050 0.7026; 0.4994 0.7471 0.7232; 0.3174 0.6672 0.9960; 0.5031 0.9126 0.9917; 0.6711 0.0075 0.2377; 0.8338 0.2663 0.2228; 0.6660 0.1759 0.4819; 0.8434 0.4217 0.4507; 0.6625 0.0028 0.7217; 0.8377 0.2523 0.7294; 0.6528 0.1879 0.9761; 0.8430 0.4260 0.0001; 0.6798 0.5015 0.2313; 0.8198 0.7402 0.2297; 0.6651 0.6633 0.4499; 0.8333 0.9155 0.4882; 0.6728 0.4987 0.7176; 0.8282 0.7425 0.7238; 0.6580 0.6579 0.0078; 0.8296 0.9122 0.9686"}}, "run_times": ["one route's r²SCAN+rVV10 relaxations and elastic bands in our DFT code, with starts and steps from PET-MAD (96 atoms): 649 s on 8 vCPUs (AMD EPYC 9755).", "a search for paths with PET-MAD, and its r²SCAN+rVV10 saddles in our DFT code, 2 runs (96 atoms): 2,093 to 4,059 s each on 16 vCPUs (Intel Xeon 6975P-C).", "r²SCAN+rVV10 single points in our DFT code, with a search for lower electronic states and Bader charges (96 atoms): 590 s on 8 vCPUs (AMD EPYC 9755).", "the phases, bands and saddle relaxed again in r²SCAN, in our DFT code, with steps from PET-MAD (96 atoms): 652 s on 8 vCPUs (AMD EPYC 9755).", "r²SCAN single points in our DFT code, with a search for lower electronic states (96 atoms): 144 s on 8 vCPUs (AMD EPYC 9755).", "the phases, bands and saddle relaxed again in PBEsol, in our DFT code, with steps from PET-MAD (96 atoms): 401 s on 8 vCPUs (AMD EPYC 9755).", "PBEsol single points in our DFT code, with a search for lower electronic states (96 atoms): 88 s on 8 vCPUs (AMD EPYC 9755).", "the phases, bands and saddle relaxed again in LDA, in our DFT code, with steps from PET-MAD (96 atoms): 349 s on 8 vCPUs (AMD EPYC 9755).", "LDA single points in our DFT code, with a search for lower electronic states (96 atoms): 87 s on 8 vCPUs (AMD EPYC 9755).", "HSE06 single points in our DFT code, with a search for lower electronic states (96 atoms): 38 s on one H100.", "r²SCAN+rVV10 single points in our DFT code, with a search for lower electronic states and Berry phases (96 atoms): 187 s on 8 vCPUs (AMD EPYC 9755).", "r²SCAN single points in our DFT code, with a search for lower electronic states and Berry phases (96 atoms): 228 s on 8 vCPUs (AMD EPYC 9755).", "PBEsol single points in our DFT code, with a search for lower electronic states and Berry phases (96 atoms): 132 s on 8 vCPUs (AMD EPYC 9755).", "LDA single points in our DFT code, with a search for lower electronic states and Berry phases (96 atoms): 108 s on 8 vCPUs (AMD EPYC 9755)."]}